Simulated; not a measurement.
{"material": "amorphous Sn₆₈In₃₂ oxide", "nominal_atomic_percent": {"In": 11.27, "O": 64.79, "Sn": 23.94}, "how_its_cells_were_made": "The learned potential PET-MAD-S 1.6 cooled 6 melts of about 100 atoms (starting temperature 3500 to 3800 K) at 77 to 83 K/ps, with its pressure corrected to DFT's, to 45% of their starting temperature, and then to 300 K in a few ps. VASP, in r²SCAN+rVV10 without spin, then relaxed each glass's atoms and volume at 0 K. Springs kept the hot anions from pairing. So fast a quench leaves more disorder than a real glass has, and the composition may really crystallise or unmix.", "cell": "Number 4 of 6. One cell's values scatter about the glass's.", "atoms_in_the_cell": {"In": 12, "O": 66, "Sn": 24}, "structure": {"method": "A learned potential's quench, last relaxed in r²SCAN+rVV10 by our DFT code.", "cubic_cell_side_angstrom": 10.936, "positions_angstrom": {"In": [[7.6, 9.41, 0.46], [1.65, 6.25, 1.71], [1.47, 0.42, 1.44], [8.46, 3.46, 4.91], [5.95, 4.12, 10.27], [2.12, 6.75, 8.97], [9.03, 6.22, 10.23], [2.35, 0.31, 9.07], [6.36, 0.66, 9.17], [9.65, 6.19, 3.01], [3.13, 0.72, 4.37], [0.9, 3.25, 4.29]], "O": [[5.67, 0.23, 0.25], [6.64, 10.71, 7.31], [4.31, 3.88, 6.35], [0.42, 10.25, 5.48], [1.74, 2.12, 2.69], [7.85, 7.41, 5.71], [8.18, 10.73, 9.83], [1.65, 8.03, 4.35], [9.24, 8.1, 0.04], [9.63, 5.16, 1.18], [6.74, 9.58, 5.13], [10.69, 7.3, 6.22], [6.21, 2.66, 8.78], [3.48, 6.44, 4.92], [4.22, 3.17, 0.16], [8.33, 4.33, 7.18], [10.28, 2.5, 5.55], [3.23, 2.17, 8.52], [6.51, 4.74, 5.22], [2.83, 4.82, 8.74], [6.24, 6.17, 10.87], [7.14, 2.35, 6.07], [5.56, 7.52, 3.71], [9.61, 8.18, 3.77], [9.41, 9.73, 7.21], [0.35, 0.24, 8.19], [8.17, 1.26, 1.13], [6.86, 1.36, 3.49], [4.34, 1.63, 2.61], [5.72, 5.24, 8.42], [9.28, 2.84, 2.97], [7.86, 9.86, 2.48], [5.54, 8.23, 7.24], [5.57, 8.68, 1.28], [6.33, 8.91, 9.76], [10.81, 10.54, 0.15], [10.07, 2.5, 10.49], [2.02, 4.34, 0.9], [4.45, 10.58, 8.93], [9.4, 5.28, 4.87], [2.52, 9.86, 10.89], [3.48, 7.21, 2.01], [8.7, 0.4, 4.99], [7.64, 6.83, 2.42], [2.14, 7.42, 7.02], [8.27, 4.26, 10.01], [1.25, 4.53, 6.05], [0.97, 6.67, 10.73], [0.79, 3.17, 8.5], [10.18, 5.63, 8.5], [3.92, 9.65, 4.98], [0.61, 8.2, 1.89], [0.76, 5.51, 3.49], [2.48, 10.03, 7.35], [9.15, 1.73, 8.03], [4.96, 4.89, 2.51], [0.66, 8.46, 8.97], [4.69, 0.82, 5.92], [3.05, 3.9, 3.92], [2.0, 1.92, 5.66], [7.91, 7.21, 8.32], [6.77, 3.4, 1.16], [2.28, 10.21, 3.03], [1.83, 1.56, 10.71], [10.67, 0.11, 2.8], [3.96, 7.58, 9.69]], "Sn": [[7.57, 8.91, 7.04], [7.53, 8.3, 3.83], [8.83, 3.31, 0.97], [4.65, 4.91, 4.56], [4.42, 9.9, 6.93], [6.1, 1.56, 1.65], [0.68, 8.99, 7.08], [0.28, 8.59, 10.91], [6.62, 0.61, 5.37], [3.61, 8.17, 3.78], [5.83, 7.13, 8.97], [9.09, 6.18, 6.73], [8.81, 0.72, 2.98], [2.47, 3.31, 7.09], [4.46, 9.35, 10.67], [9.91, 0.67, 9.65], [5.63, 6.7, 1.81], [1.45, 6.36, 5.42], [9.75, 3.61, 8.6], [2.36, 3.35, 10.03], [3.36, 3.33, 2.05], [6.22, 3.81, 7.09], [0.34, 9.33, 3.6], [10.1, 0.69, 6.44]]}}, "density": {"method": "The volume that VASP's r²SCAN+rVV10 gave after the learned potential's quench.", "known_error": "It was 4% from the measured density (root mean square) in 45 oxide glasses and dense films.", "g_per_cm3": 6.71}, "thermal_conductivity": {"method": "Calculated by the harmonic theory of Allen and Feldman, in r²SCAN+rVV10 without spin, by our plane-wave PAW DFT code. That relaxed the cell's atoms again at its volume, to 0.003 eV/Å, and found its force constants by perturbation theory, at 500 eV and Γ. They were interpolated to 4×4×4 wavevectors, with the long-ranged forces of the Born charges. A mode's diffusivity sums its couplings to the others by the heat flux, and we gave that sum's delta function a Gaussian's standard deviation of 1.1 meV, which is four spacings of the lower half of the modes. The modes have Bose–Einstein statistics, and the structure is frozen at every temperature. Anharmonicity, the long free paths of sound waves, any electrons' heat and a film's interfaces are left out.", "known_error": "It usually reads low, and it failed its check on films. For about 55 bulk oxide glasses at room temperature, it gave a median 0.8 of the measured value, and 0.65 to 1.1 for eight in ten. About a quarter of those were measured as diffusivities, which we multiplied by our own heat capacities. For 19 oxide and nitride films the median was 0.8 too, but that range was 0.5 to 1.6, and it predicted the changes between one laboratory's films no better than assuming none. In–Zn and In–Ga–Zn oxides read 0.45 to 0.75, and no oxide of Hf or Zr could be checked. Other temperatures are nearly unchecked, and the cold values can be much lower still, as Si₃N₄'s was at 100 K.", "cautions": ["Some of these results are doubtful; see the notes after them."], "at_300_k_w_per_m_k": 0.8, "along_x_y_and_z_at_300_k_w_per_m_k": [0.769, 0.77, 0.86], "by_temperature_w_per_m_k": {"100 K": 0.437, "150 K": 0.58, "200 K": 0.681, "250 K": 0.751, "300 K": 0.8, "400 K": 0.86, "500 K": 0.892, "600 K": 0.912}, "notes_on_the_results": {"cautions": ["In this cell, some interpolated modes away from Γ are imaginary, and are left out."]}}, "dielectric_response": {"method": "Perturbation theory in r²SCAN+rVV10 by our DFT code, on a shifted 2×2×2 mesh, with the ions' part from the harmonic modes at Γ. One soft mode can dominate that part in a cell.", "known_error": "These weren't themselves checked against measurements. In 356 oxide cells both constants were a median 2% above those of a method in VASP, whose static constant erred by about 25% against measured oxides. That one was 1.6 to 1.8 times too high for five of nine films with much La or Zr, and only 0.4 to 0.6 of the four highest measured constants, those of Nb₂O₅, SrTa₂O₆, LaLuO₃ and a bismuth borate.", "electronic_dielectric_constant": 4.33, "static_dielectric_constant": 21.2, "mean_born_charges_e": {"In": 3.38, "O": -2.1, "Sn": 4.09}}, "run_times": ["r²SCAN+rVV10 relaxation, perturbation theory with a field and Allen–Feldman sums in our DFT code (102 atoms): 711 s on 16 vCPUs (AMD EPYC)."]}